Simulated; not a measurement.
{"formula": "Ca3Rh2In3", "space_group": "P-62m", "property": "electric field gradients and quadrupole couplings", "method": {"name": "r²SCAN", "program": "dft", "known_error": "In our tests on 74 crystals, 83 quadrupole couplings of various elements lay typically 10% from the measured ones, and within 25% four times in five, though small ones can be far off."}, "notes": ["The gradients are for atoms at rest. Vzz is the tensor's principal value of largest size. A coupling is the size of eQVzz/h, for the isotope's tabulated quadrupole moment Q (Stone, IAEA, INDC(NDS)-0833, 2021).", "Spin–orbit coupling is left out, which can move the gradients at and beside In. In our tests it moved some heavy elements' by next to nothing, and Bi's in Bi₂Se₃ by over half."], "caution": "Some of these results are doubtful; see the notes after them.", "values": {"sites": {"Ca": {"Vzz_1e21_V_per_m2": 2.51, "asymmetry": 0.38, "isotope": "43Ca", "quadrupole_coupling_size_MHz": 2.47, "highest_NQR_line_MHz": 0.522}, "Rh": {"Vzz_1e21_V_per_m2": 4.22, "asymmetry": 0.0}, "In": {"Vzz_1e21_V_per_m2": 9.92, "asymmetry": 1.0, "isotope": "115In", "quadrupole_coupling_size_MHz": 185, "highest_NQR_line_MHz": 28.2}}}, "structure": {"cell": {"a": 7.18, "c": 4.362}, "sites": [["Ca", "3f", 0.4048, 0, 0], ["Rh", "2d", "1/3", "2/3", 0.5], ["In", "3g", 0.7451, 0, 0.5]], "relaxed_in": "r²SCAN", "starting_structure": "a calculated one from the Alexandria database"}, "ground_state": {"method": "r²SCAN", "program": "dft", "energy_above_hull_meV_per_atom": 108, "magnetic_order": "none"}, "notes_on_the_results": {"notes": ["By Löwdin's projections, In's p orbital along the axis of Vzz holds 0.74 electrons, and the two across it 0.73 each on average. These counts move charge from anions to cations, so they compare only between sites with like neighbours, and to about 0.03 electron. In our tests an imbalance of under 0.2 electron followed the gradient poorly.", "At Ca and Rh, a coarser mesh of k-points may change the gradient by up to a quarter, or by 0.04 × 10²¹ V/m² where it is small.", "Where the asymmetry is near 1, Vzz's sign and axis say little."]}, "run_times": {"this_property": ["r²SCAN single point with electric field gradients (8 atoms, 2,736 k-points): 27 s on 16 vCPUs (Intel Xeon).", "r²SCAN single point with electric field gradients (8 atoms, 1,215 k-points): 38 s on 4 vCPUs (Intel Xeon).", "r²SCAN single point (8 atoms, 588 k-points): 34 s on 4 vCPUs (Intel Xeon).", "Together these used 12 vCPU-minutes."]}}